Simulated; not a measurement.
{"formula": "Nb5Cr4Fe", "space_group": "P4/mmm", "property": "relaxed structure and formation energy", "method": {"name": "r²SCAN", "program": "dft", "known_error": "On magnetic metals in our tests, it missed measured formation enthalpies by 0.08 eV per atom and volumes by 2% on average. Its competing phases and elements may have used any of our builds. Put on one zero, their energies agreed within 0.13 meV per atom in nine of ten, but about one magnetic run in fifty ended in another state."}, "notes": ["A learned potential took the relaxation's first steps, and DFT finished it. No distortion of lower symmetry was looked for, except any that an order of spins or orbitals brings, so the crystal may be unstable against one.", "The hull is built from a list of measured and predicted phases of these elements, in the same method. Most of those were relaxed by a learned potential and then loosely by DFT, which in a few left the potential's cell as it was.", "In our tests the cohesive energies of 22 transition metals missed by 0.4 eV per atom on average, and a compound carries its elements' errors in proportion.", "The states at the Fermi level are averaged over about 0.1 eV.", "A label such as Nb1 counts that element's sites, in the structure's order.", "The formation energy is relative to bcc Nb, antiferromagnetic bcc Cr and ferromagnetic bcc Fe.", "Our list of phases has no other structure of this formula, so none was compared.", "r²SCAN puts the magnetic metals Cr, Fe and Co too low in energy beside many of their compounds, so one that has been made can seem unstable, most of all where that element is among its competing phases. In our tests, the formation energies of CoSb, Co₂P, Zr₂Co, HfCo₂, FeGe, FeSi and Cr₃Si lay about 0.1 to 0.2 eV per atom above measured ones, but those of Pt's alloys with Cr or Fe (CrPt₃, FePt, FePt₃ and Fe₃Pt) lay about as far below.", "r²SCAN can give a metal moments that are too large, or that the real one lacks, and can choose the wrong order."], "structure": {"cell": {"a": 3.094, "c": 15.48}, "sites": [["Nb", "1a", 0, 0, 0], ["Nb", "2g", 0, 0, 0.2022], ["Nb", "2g", 0, 0, 0.4013], ["Cr", "2h", 0.5, 0.5, 0.1003], ["Cr", "2h", 0.5, 0.5, 0.3014], ["Fe", "1d", 0.5, 0.5, 0.5]], "relaxed_in": "r²SCAN", "before_relaxation": {"source": "a guess, made by putting other elements into a known structure and scaling its cell", "space_group": "P4/mmm", "cell": {"a": 3.08, "c": 15.314}, "sites": [["Nb", "1a", 0, 0, 0], ["Nb", "2g", 0, 0, 0.2042], ["Nb", "2g", 0, 0, 0.4056], ["Cr", "2h", 0.5, 0.5, 0.1018], ["Cr", "2h", 0.5, 0.5, 0.3061], ["Fe", "1d", 0.5, 0.5, 0.5]]}}, "values": {"formation_energy_eV_per_atom": 0.138, "energy_above_hull_meV_per_atom": 144, "cohesive_energy_eV_per_atom": 4.94, "band_gap_eV": 0.0, "states_at_fermi_level_per_eV_per_atom": 0.72, "unenhanced_sommerfeld_coefficient_mJ_per_K2_per_mol_of_atoms": 1.69, "density_g_per_cm3": 8.16, "volume_Å3_per_atom": 14.82, "magnetic_order": "ferrimagnetic", "kind_of_order_is_decided_in_this_method": true, "net_moment_μB_per_formula_unit": 1.99, "dimensions_of_bonding": 3, "is_polar": false, "nearest_neighbours_Å": {"Nb–Cr": 2.67, "Nb–Fe": 2.67}, "neighbours": {"Nb1": "8 Cr at 2.68 Å and 6 Nb (4 at 3.09 and 2 at 3.13 Å)", "Nb2": "8 Cr (4 at 2.67 and 4 at 2.70 Å) and 6 Nb (1 at 3.08, 4 at 3.09 and 1 at 3.13 Å)", "Nb3": "4 Fe at 2.67 Å, 4 Cr at 2.68 Å and 6 Nb (1 at 3.06, 1 at 3.08 and 4 at 3.09 Å)", "Cr1": "8 Nb (4 at 2.68 and 4 at 2.70 Å) and 6 Cr (4 at 3.09 and 2 at 3.11 Å)", "Cr2": "8 Nb (4 at 2.67 and 4 at 2.68 Å), 1 Fe at 3.07 Å and 5 Cr (4 at 3.09 and 1 at 3.11 Å)", "Fe": "8 Nb at 2.67 Å, 2 Cr at 3.07 Å and 4 Fe at 3.09 Å"}, "lowest_mixture_of_other_formulas": [{"formula": "Nb", "share_of_atoms": 0.414}, {"formula": "Cr", "share_of_atoms": 0.4}, {"formula": "Nb6Fe7", "space_group": "R-3m", "share_of_atoms": 0.186, "formation_energy_eV_per_atom": -0.033, "structure_is_from": "the Materials Project"}], "energy_above_that_mixture_meV_per_atom": 144}, "run_times": {"relaxation_and_ground_state": ["The learned potential PET-OMat, first guess at the structure, which DFT may not use (10 atoms): 7 s on 4 vCPUs (AMD EPYC).", "r²SCAN single point, 3 runs (10 atoms, spin-polarised): from 22 s (64 k-points) to 55 s (288 k-points, light settings) on 4 vCPUs (AMD EPYC), summing to 2.2 min.", "r²SCAN single point, 3 runs (20 atoms, 200 k-points, spin-polarised, light settings): 64 s to 16 min each on 16 vCPUs (AMD EPYC), summing to 19 min.", "r²SCAN relaxation, 8 runs (spin-polarised): from 17 s (10 atoms, 256 k-points, 7 steps) to 48 s (20 atoms, 144 k-points, 5 steps) on 16 vCPUs (AMD EPYC), summing to 3.4 min.", "r²SCAN single point, 21 runs (10 atoms): from 10 s (324 k-points, light settings) to 84 s (324 k-points, spin-polarised, light settings) on 4 vCPUs (AMD EPYC), summing to 12 min.", "r²SCAN single point, 21 runs (spin-polarised): from 13 s (20 atoms, 144 k-points, light settings) to 80 s (40 atoms, 128 k-points, light settings) on 16 vCPUs (AMD EPYC), summing to 12 min.", "r²SCAN single point with band energies (10 atoms, 576 k-points, bands at 162 k-points, spin-polarised): 21 s on 16 vCPUs (AMD EPYC).", "Together these used 10 vCPU-hours."]}}